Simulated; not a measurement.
{"reaction": "[InMe2Br]2 → 2 InMe2Br", "what": "Splitting the dimer of bromodimethylindium, in the gas", "ligands": {"Me": "methyl"}, "about": "Each species is calculated as one uncharged molecule in vacuum, in its lowest form found, whatever its form in a real solid, liquid or vapour. Molecules are chosen to fill series, and some have never been made.", "series": ["Splitting the dimer of MMe2Br, in the gas", "Splitting the dimer of InBrZ2, in the gas", "Splitting the dimer of InMe2Z, in the gas"], "method": {"program": "The DFT code, in Gaussian basis sets, with all electrons and scalar relativity (X2C).", "structures": "Shapes, conformers and spins were searched with the learned potential OrbMol-v2. The lowest few of each spin were then relaxed in PBE0-D3(BJ), which also gave the harmonic vibrations. That used x2c-TZVPPall on C and H, and the energies' basis on other atoms.", "energies": "Single points on those structures, each with a search for lower electronic states, in x2c-TZVPPall (quadruple zeta from K on) with added diffuse functions, and with no counterpoise correction. Open shells are unrestricted, and so is a singlet where that lowers it. Each species has the spin that is lowest in ωB97M-V, which is the main method. ωB97M(2) is a double hybrid.", "CCSD(T)": "On restricted Hartree–Fock orbitals, in x2c-TZVPPall, plus MP2's change on going to x2c-QZVPPall with added diffuse functions. Hf to Hg instead have cc-pwCVTZ-PP and cc-pwCVQZ-PP, with core potentials. The valence is correlated, with any shells just under it, and the rest is frozen. It isn't extrapolated to a complete basis.", "thermal_terms": "An ideal gas at 1 bar, of rigid rotors with PBE0-D3(BJ)'s unscaled harmonic vibrations. The entropy of modes under about 100 cm⁻¹ is damped by Grimme's formula. Only one conformer counts, so entropies and free energies of floppy molecules are rough. All the methods share these terms, and the spin–orbit shift.", "charges_and_bond_orders": "Intrinsic charges and spin populations come from the DFT code's own form of intrinsic atomic orbitals, and bond orders are Wiberg–Mayer indices in similar orbitals.", "spin_orbit_coupling": "Its shift is that of self-consistent two-component PBE0, in a triple-zeta basis with spin–orbit core potentials on heavy atoms. A light degenerate radical has its first-order lowering instead, and a free F, Cl or Br atom has its hydride's shift plus that lowering (an atom's from the DFT code's built-in PBE atom)."}, "check_against_measurements": "On 20 measured enthalpies of splitting dimers (halides of Li, Na, K, Al, Ga, In, Sn and Fe, and Al2Me6), ωB97M-V is off by a mean of 5 kJ/mol (3.1%), and passes the marks that were set beforehand. Its changes between like molecules are 14% off, and 28 of the 28 clear ones have the right sign. The other methods' mean errors are PBE0-D3(BJ) 3.7%, r²SCAN-D4 3.7%, ωB97M(2) 2.9%, CCSD(T) 1.5% on 12. CCSD(T)'s leaves out 2 cases with a free Cu atom or opposed spins, withheld by a rule made after this check showed that such values can be far off.", "check_of_the_search": "Of 139 random reactions that were searched again, with 2.5 times the effort and other random starts, 0 of 263 species and 2 of 32 saddles came out over 4 kJ/mol lower. The largest fall in a barrier was 41 kJ/mol (13%). The reaction enthalpies moved by a mean of 0.1 kJ/mol (0.04%). That leaves out 1 whose repeat hadn't ended.", "products_less_reactants": {"enthalpy_at_298_K_kJ_per_mol": {"ωB97M-V": 124.6, "PBE0-D3(BJ)": 122.9, "r²SCAN-D4": 125.9, "ωB97M(2)": 126.2, "CCSD(T)": 127.8}, "agreement": "The 5 values agree on its sign. They span 5 kJ/mol, or 4% of ωB97M-V's.", "its_parts_kJ_per_mol": {"ωB97M-V electronic energy": 130.8, "spin–orbit shift": -0.6, "PBE0-D3(BJ) zero-point energy": -3.2, "heating to 298 K": -2.3}, "PBE0-D3(BJ)_entropy_at_298_K_J_per_mol_K": 182, "ωB97M-V_Gibbs_energy_at_1_bar_kJ_per_mol": {"298 K": 70, "500 K": 31, "700 K": -9}, "D3(BJ)_dispersion's_part_of_PBE0's_value_kJ_per_mol": 20.8}, "ceilings_on_the_rate": {"method": "A rough ceiling, as no path was searched: the equilibrium constant, times the rate at which the two products would rejoin if every collision of hard spheres 5 Å across did so, and at most kT/h. A barrier to rejoining, a change of spin or the need to line up makes the real rate lower, perhaps by powers of ten. It's the forward rate alone, in the high-pressure limit, so a small molecule at a reactor's pressure can be far slower, and a surface far faster. The rates aren't checked against measurements, and an error of 10 kJ/mol changes one 8-fold at 300 °C. The methods share their entropies, whose error can be tenfold too, and isn't in the spread.", "200 °C": {"log10_of_the_rate_per_s": {"ωB97M-V": 5.3, "PBE0-D3(BJ)": 5.5, "r²SCAN-D4": 5.1, "ωB97M(2)": 5.1, "CCSD(T)": 4.9}, "spread_across_methods_in_powers_of_ten": 0.5, "in_ωB97M-V": {"set_by": "the products' parting", "ΔH_kJ_per_mol": 122, "log10_of_the_prefactor_of_exp(−ΔH/RT)_per_s": 18.7}}, "300 °C": {"log10_of_the_rate_per_s": {"ωB97M-V": 7.7, "PBE0-D3(BJ)": 7.9, "r²SCAN-D4": 7.6, "ωB97M(2)": 7.6, "CCSD(T)": 7.4}, "spread_across_methods_in_powers_of_ten": 0.5, "in_ωB97M-V": {"set_by": "the products' parting", "ΔH_kJ_per_mol": 120, "log10_of_the_prefactor_of_exp(−ΔH/RT)_per_s": 18.7}}, "400 °C": {"log10_of_the_rate_per_s": {"ωB97M-V": 9.4, "PBE0-D3(BJ)": 9.6, "r²SCAN-D4": 9.4, "ωB97M(2)": 9.3, "CCSD(T)": 9.2}, "spread_across_methods_in_powers_of_ten": 0.4, "in_ωB97M-V": {"set_by": "the products' parting", "ΔH_kJ_per_mol": 119, "log10_of_the_prefactor_of_exp(−ΔH/RT)_per_s": 18.7}}}, "species": [{"species": "[InMe2Br]2", "name": "bromodimethylindium dimer", "formula": "C4H12Br2In2", "spin": "singlet", "starts_relaxed": {"by the learned potential": 48, "by DFT, until clearly higher": 2}, "in_PBE0-D3(BJ)": {"bonds_to_the_centre": [{"ligand": "Me", "count": 4, "distances_Å": {"In–C": 2.134}, "bond_order": 0.86, "relaxed_force_constant_N_per_m": 202, "ligand's_intrinsic_charge_e": -0.28}, {"ligand": "Br", "count": 2, "binds": "bridging", "distances_Å": {"In–Br": [2.73, 2.73]}, "sum_of_those_bonds'_orders": 1.03, "ligand's_intrinsic_charge_e": -0.31}], "angles_degrees": {"Br–In–Br": [91], "Br–In–C": [103], "C–In–C": [143]}, "distance_between_the_centres_Å": 3.843, "bond_order_between_the_centres": 0.04, "centre's_charge_e": {"intrinsic": 0.87, "Bader": 1.29}, "dipole_moment_D": 0.0, "highest_filled_level_eV": -7.36, "orbital_gap_eV": 6.61, "zero_point_energy_kJ_per_mol": 379.7, "entropy_at_298_K_J_per_mol_K": 579, "strongest_harmonic_infrared_bands_[cm⁻¹,km/mol]": [[156, 54], [165, 34], [547, 50], [749, 269], [3064, 41]], "atoms_Å": "In 0.000 0.000 0.000; C 0.607 -1.663 -1.192; H -0.232 -2.342 -1.339; H 1.408 -2.188 -0.675; H 0.968 -1.325 -2.163; C -1.197 1.767 -0.029; H -2.252 1.503 -0.099; H -1.025 2.320 0.892; H -0.928 2.394 -0.880; Br -0.694 -1.171 2.366; In 1.653 -0.302 3.456; C 1.047 1.363 4.645; H 1.880 2.056 4.765; H 0.228 1.871 4.140; H 0.713 1.031 5.628; C 2.852 -2.068 3.487; H 3.908 -1.801 3.507; H 2.644 -2.646 2.588; H 2.619 -2.672 4.364; Br 2.349 0.867 1.090"}}, {"species": "InMe2Br", "name": "bromodimethylindium", "formula": "C2H6BrIn", "spin": "singlet", "starts_relaxed": {"by the learned potential": 16, "by DFT, until clearly higher": 1}, "in_PBE0-D3(BJ)": {"bonds_to_the_centre": [{"ligand": "Me", "count": 2, "distances_Å": {"In–C": 2.137}, "bond_order": 0.86, "relaxed_force_constant_N_per_m": 199, "ligand's_intrinsic_charge_e": -0.28}, {"ligand": "Br", "count": 1, "distances_Å": {"In–Br": 2.512}, "bond_order": 0.91, "relaxed_force_constant_N_per_m": 148, "ligand's_intrinsic_charge_e": -0.39}], "angles_degrees": {"Br–In–C": [110, 111], "C–In–C": [139]}, "centre's_charge_e": {"intrinsic": 0.95, "Bader": 1.28}, "dipole_moment_D": 3.72, "highest_filled_level_eV": -7.34, "orbital_gap_eV": 6.06, "zero_point_energy_kJ_per_mol": 188.2, "entropy_at_298_K_J_per_mol_K": 380, "strongest_harmonic_infrared_bands_[cm⁻¹,km/mol]": [[231, 33], [540, 34], [732, 35], [754, 88], [3063, 14]], "atoms_Å": "In 0.000 0.000 0.000; C 0.760 0.521 -1.928; H 0.554 -0.299 -2.617; H 1.841 0.642 -1.856; H 0.314 1.438 -2.307; C -1.408 0.735 1.429; H -1.861 1.673 1.112; H -2.185 -0.016 1.570; H -0.896 0.879 2.380; Br 1.083 -2.106 0.837"}}], "notes_on_the_results": {"remarks": ["The dimer is bridged by 2 Br."]}, "run_times": ["search over shapes, conformers and spins, with the learned potential OrbMol-v2, 2 runs (10 to 20 atoms): 20 to 152 s each on 4 vCPUs (AMD EPYC, Intel Xeon).", "PBE0-D3(BJ) relaxations and vibrations, in the DFT code (20 atoms): 442 s on 16 vCPUs (AMD EPYC).", "single points in four functionals, with PBE0's charges and bond orders, in the DFT code (20 atoms): 142 s on 16 vCPUs (AMD EPYC).", "PBE0-D3(BJ) relaxations and vibrations, in the DFT code (10 atoms): 104 s on 4 vCPUs (AMD EPYC).", "single points in four functionals, with PBE0's charges and bond orders, in the DFT code (10 atoms): 77 s on 4 vCPUs (AMD EPYC).", "PBE0 single points without and with spin–orbit coupling, in the DFT code (20 atoms): 42 s on 8 vCPUs (AMD EPYC).", "CCSD(T) in a triple-zeta basis, and MP2 in a quadruple-zeta one, in the DFT code (20 atoms): 27 s on one H200.", "PBE0 single points without and with spin–orbit coupling, in the DFT code (10 atoms): 6 s on 4 vCPUs (AMD EPYC).", "CCSD(T) in a triple-zeta basis, and MP2 in a quadruple-zeta one, in the DFT code (10 atoms): 45 s on 16 vCPUs (AMD EPYC)."]}